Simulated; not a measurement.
{"formula": "Tm4Ni13C4", "space_group": "Cmmm", "property": "orbital make-up of the electronic states", "method": {"name": "r²SCAN, with Löwdin's projections of the states", "program": "our DFT code", "known_error": "In our tests on 61 crystals, our DFT code and VASP agreed within 0.05 eV on a centre and 1 point on a share nine times in ten, but another choice of orbitals often changes a share by 10 to 60% of itself, and typically moves a centre by 0.1 eV, or by 0.3 for an early metal's d and 0.7 for a metal's p."}, "notes": ["Our DFT code projects the states on free atoms' orbitals, made orthogonal by Löwdin's method, and our own script averages over energy, so counts and shares are approximate.", "A shell's centre is the mean energy of the middle 80% of its filled states, over all its element's atoms, and its marks are the means around their 10% and 90% points. Its count includes its share of the bonds, so a formally empty shell has one too.", "Energies are from the Fermi level, and states are counted down to −12 eV, or −17 for Tm 5d and C 2p. A shell may have gaps between its marks, so its centre is a mean and needn't be a level. Weight in a distant band can pull a mark far out, and the centre too.", "Densities of states are of both spins, and are converged to about 5%, except beside narrow peaks and in dips. Those at the Fermi level are averaged over about 0.1 eV, so beside a steep edge they take in its tail.", "The rest of the states lies in shells that aren't named, such as most elements' outer s, or in no orbital, as between the atoms. Most metals' empty p shells aren't projected on, so their neighbours' counts and shares take in part of that weight.", "The d shell of Tm is wide enough to take in part of the neighbours' states, so its weight in the filled states and at the Fermi level can be too high.", "The remaining notes are on the crystal's structure and ground state.", "Tm is calculated as trivalent, with its 4f electrons held in the core, so their moment and levels are left out. Its PAW file is pslibrary's, regenerated with an added f projector that was set by agreement with VASP."], "values": {"filled_shells": {"Tm 5d": {"electrons_per_atom": 2.2, "centre_eV": -2.97, "lower_mark_eV": -6.4, "upper_mark_eV": -0.8}, "Ni 3d": {"electrons_per_atom": 8.8, "centre_eV": -2.2, "lower_mark_eV": -3.9, "upper_mark_eV": -0.9}, "C 2p": {"electrons_per_atom": 3.5, "centre_eV": -5.71, "lower_mark_eV": -8.1, "upper_mark_eV": -2.0}}, "states_at_the_fermi_level_per_eV_per_atom": 0.47, "mean_states_per_eV_per_atom_in_ranges_from_the_fermi_level": {"−1.5 to 0 eV": 1.19, "−0.3 to 0 eV": 0.47, "0 to 0.3 eV": 0.49, "0 to 1.5 eV": 0.42}, "shares_at_the_fermi_level_percent": {"Ni 3d": 68, "Tm 5d": 10, "C 2p": 9, "the rest": 13}, "states_at_the_fermi_level_per_eV_per_atom_of_its_element": {"Tm 5d": 0.24, "Ni 3d": 0.51, "C 2p": 0.23}}, "structure": {"cell": {"a": 11.566, "b": 11.826, "c": 3.799}, "sites": [["Tm", "4g", 0.1522, 0, 0], ["Tm", "4i", 0, 0.3132, 0], ["Ni", "2c", 0.5, 0, 0.5], ["Ni", "4e", 0.25, 0.25, 0], ["Ni", "4g", 0.3766, 0, 0], ["Ni", "8q", 0.1072, 0.1776, 0.5], ["Ni", "8q", 0.1827, 0.3921, 0.5], ["C", "4f", 0.25, 0.25, 0.5], ["C", "4j", 0, 0.0573, 0.5]], "relaxed_in": "r²SCAN", "starting_structure": "a calculated one from the Materials Project"}, "ground_state": {"method": "r²SCAN", "program": "our DFT code", "energy_above_hull_meV_per_atom": 0, "magnetic_order_without_4f_moments": "none"}, "notes_on_the_results": {"notes": ["Within 1.5 eV of the Fermi level the density of states, per eV and atom and averaged over about 0.1 eV, is highest (2.17) at the lower end of that range. Within 1.5 eV of the Fermi level it is lowest (0.30) at +1.05 eV."]}, "run_times": {"this_property": ["Our DFT code, r²SCAN single point with density of states (21 atoms, 225 k-points, 1,088-point k-mesh for the density of states): 79 s on 16 vCPUs (AMD EPYC)."]}}